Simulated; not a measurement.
{"formula": "HfZr2Sn4Sb2", "space_group": "C2", "property": "optical response and colour of a metal", "method": {"name": "r²SCAN", "program": "dft", "known_error": "In our tests on 21 metals, its reflectance near 633 nm missed the measured one by 4 percentage points in the median, but by 19 to 28 in copper, TiN and AuAl₂, and in an earlier test by 38 in VN."}, "notes": ["The spectrum is that of independent particles, without local fields or spin–orbit coupling. The free electrons' damping isn't calculated, but taken as 0.1 eV. The transitions between bands are smeared by 0.1 eV, and their lifetimes, which would smooth peaks and dips, are left out.", "A reflectance is a flat surface's at normal incidence, and the colour is that of its mirror reflection in daylight. They and ε are means over polarisations. The film is free-standing and has that mean ε, and the sunlight is AM1.5G. The sphere is far smaller than the wavelength, and a value for a range is a mean over photon energy.", "The lowest plasmon is taken as the first energy at which ε₁ rises through zero with an ε₂ under 2, or under 5 if that zero is sharp. The strongest peak of energy loss can lie far higher. Over 8 eV ε₁ often grazes zero, so the plasmon can be many eV wide, and another zero could have counted. Its energy hasn't been tested against measurement.", "The remaining notes are on the crystal's structure and ground state.", "r²SCAN puts grey tin, the reference for Sn, about 0.1 eV per atom too far below white tin, the metal (against the real difference in Mehl et al., arXiv:2010.07168). So a metal's formation energy can be about 0.1 eV too high for each Sn atom, as our fit to measured intermetallics also finds, with a wide scatter. That changes its energy above the hull only where elemental Sn is a competing phase."], "values": {"unscreened_plasma_energy_of_free_electrons_eV": 3.87, "least_unscreened_plasma_energy_over_polarisations_eV": 3.8, "polarisation_of_plasmon_and_onset": "none, as they are those of the mean ε", "lowest_plasmon_eV": 15.93, "interband_onset_eV": null, "reflectance_percent": {"450 nm": 58, "550 nm": 60, "633 nm": 59, "650 nm": 59}, "permittivity_at_633_nm": {"ε1": 2.9, "ε2": 31}, "interband_ε2": {"0.5 eV": 65, "0.75 eV": 47, "1 eV": 39, "1.25 eV": 36, "1.5 eV": 33, "2 eV": 30, "3 eV": 18, "5 eV": 14}, "colour_CIELAB": {"L*": 82, "a*": -2, "b*": 2, "C*": 3}, "sunlight_absorbed_by_an_opaque_piece_percent": 39, "daylight_through_a_10_nm_film_percent": 14, "width_of_hyperbolic_range_eV": 0.0, "absorption_of_a_small_sphere_in_water_um2_per_um3": {"400 to 700 nm": 11, "700 to 1350 nm": 3.8}, "mean_interband_ε2_from_800_to_2500_nm": 41}, "structure": {"cell": {"a": 5.547, "b": 9.64, "c": 7.617, "beta": 90.35}, "sites": [["Hf", "2a", 0, 0, 0], ["Zr", "4c", 0.2424, 0.2407, 0.6628], ["Sn", "2a", 0, 0.3305, 0], ["Sn", "2a", 0, 0.6678, 0], ["Sn", "4c", 0.2449, 0.9075, 0.6701], ["Sb", "4c", 0.2455, 0.574, 0.668]], "relaxed_in": "r²SCAN", "starting_structure": "a calculated one, made by putting other elements into a structure from the Materials Project or the Crystallography Open Database and relaxing it with the learned potential PET-OMat"}, "ground_state": {"method": "r²SCAN", "program": "dft", "energy_above_hull_meV_per_atom": 37, "magnetic_order": "none"}, "notes_on_the_results": {"notes": ["The free electrons' plasma energy is 3.87 eV (4.0 at 3° from a, 3.8 nearly perpendicular to the ab plane and 3.8 along b). The mean ε₁ first rises through zero at 0.80 eV, but with an ε₂ of 47 that is too damped to count as a plasmon. The lowest zero that is sharp, or has little loss, is the plasmon at 15.93 eV.", "The mean ε₂ of the transitions between bands is already over 1 at 0.3 eV, the lowest energy that is looked at, so no onset is given. A clear window, in which it stays under 1 just above the plasmon, is looked for only where the plasmon lies under 5 eV.", "At 633 nm, by axis, ε is −0.20 + 28i nearly perpendicular to the bc plane, 0.79 + 30i along b and 8.1 + 33i at 4° from c.", "The absorption of a small sphere of it in water has no strong, clear peak between 0.5 and 5 eV, but rises to 38 μm² per μm³ by 5 eV. The sphere's plasmon needs ε₁ near −3.5 and a small ε₂.", "From 1.92 eV to 2.51 eV, ε₁ is negative for one polarisation and positive for another, and that is the widest of several such stretches. But to count as hyperbolic it has to be larger in size than ε₂ in both, and no such range is 0.05 eV wide. Within that stretch it comes nearest at 2.27 eV, where ε is −2.9 + 27i at 5° from a and 3.4 + 32i nearly perpendicular to the ab plane."]}, "run_times": {"this_property": ["r²SCAN single point with independent-particle optics (9 atoms, 320 k-points, 160-point k-mesh for the optics, 142 bands, k·p interpolation between the k-points): 3.5 min on 4 vCPUs (AMD EPYC)."]}}